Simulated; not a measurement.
{"formula": "MgFe2O5", "space_group": "Cmcm", "property": "lattice thermal conductivity", "of": {"temperature_K": 300}, "method": {"name": "the phonons' Boltzmann equation with three-phonon, four-phonon and isotope scattering but none by spins, and wave-like tunnelling between branches, on forces from r²SCAN+U", "program": "The DFT code, phono3py 4.13 and FourPhonon 1.3, with our own scripts for the force constants", "known_error": "In our test of r²SCAN near 300 K on 44 crystals that are bonded in three dimensions, it lay typically 13% above single crystals' measured values and 50% above polycrystals', and one in ten was off by a factor of 2. None of those was a metal or a magnet, or held hydrogen."}, "notes": ["The crystal is taken as perfectly ordered, and any mixing of its elements on one kind of site, as in a solid solution, would usually lower the conductivity, and greatly if their masses differ widely.", "The conductivity is a mean over directions, for the perfect lattice as it is at 0 K, whether or not that survives to this temperature.", "The force constants were fitted to the forces in 46 randomly displaced supercells, without the long-range forces of Born charges, for which the crystal's gap in r²SCAN+U is too narrow.", "The strongest bonds set the cubic forces' share, which says little of a loosely held atom.", "The carriers' medians are weighted by the heat that each mode carries, and that of the free path needn't be the product of the other two. These medians follow whichever modes still carry the heat, so more scattering can raise them.", "Branches are counted from the lowest at each wavevector.", "The phonons' mesh has 450 wavevectors, and a listed mode's share of the heat is that of all its equivalent wavevectors together. The modes nearest Γ also stand for the longer waves that the mesh misses, so their shares, and those of the lowest frequencies, depend on the mesh.", "Tunnelling between branches is in the conductivity, and is left out of the shares of the heat and of the medians.", "An element's sites are numbered in the order in which the structure lists them.", "The heat capacity and the diffusivity too are the vibrations' alone.", "Wavevectors q are in the reciprocal axes of the conventional cell.", "The remaining notes are on the crystal's structure and ground state.", "In our tests on oxides, the gap in r²SCAN with a U missed measured ones by 0.5 eV on average, and was about as often too wide as too narrow.", "r²SCAN+U can choose the wrong magnetic order, or give one to a crystal that really has none."], "caution": "The crystal's structure or ground state is in some doubt; see the notes after the results.", "structure": {"cell": {"a": 3.943, "b": 9.425, "c": 9.483}, "sites": [["Mg", "4c", 0, 0.2088, 0.25], ["Fe", "8f", 0, 0.1389, 0.5582], ["O", "4c", 0, 0.7818, 0.25], ["O", "8f", 0, 0.0446, 0.1146], ["O", "8f", 0, 0.3095, 0.0537]], "relaxed_in": "r²SCAN+U (U = 2.5 eV on Fe)", "starting_structure": "a calculated one from the Alexandria database"}, "values": {"conductivity_W_per_m_K": 7.4, "conductivity_by_axis_W_per_m_K": {"a": 6.0, "b": 7.7, "c": 8.4}, "isotopically_pure_conductivity_W_per_m_K": 7.4, "conductivity_in_100_nm_grains_W_per_m_K": 5.0, "conductivity_by_axis_within_one_100_nm_grain_W_per_m_K": {"a": 4.3, "b": 5.1, "c": 5.7}, "frequency_below_which_heat_is_carried_in_100_nm_grains_cm-1": {"50%": 106, "90%": 296}, "percent_of_heat_by_the_lowest_three_branches_in_100_nm_grains": 60, "lattice_thermal_diffusivity_mm2_per_s": 2.6, "isochoric_heat_capacity_MJ_per_m3_K": 2.86, "heat_carriers": {"median_free_path_nm": 34, "median_speed_km_per_s": 3.7, "median_lifetime_ps": 6.7, "percent_of_heat_capacity_that_carries_half_the_heat": 0.64}, "frequency_below_which_heat_is_carried_cm-1": {"50%": 80, "90%": 237}, "percent_of_heat_by_frequency_cm-1": {"0 to 50": 26, "50 to 100": 36, "100 to 150": 18, "150 to 200": 7, "200 to 250": 4, "250 to 300": 3, "300 to 350": 2, "over 350": 4}, "percent_of_heat_by_branch": {"1": 33, "2": 17, "3": 23, "4": 4, "5": 3, "6": 1, "7 to 48": 19}, "modes_that_carry_the_most_heat": [{"branch": 3, "at": "q = (0, 1/5, 0)", "equivalent_wavevectors": 2, "frequency_cm-1": 52, "speed_km_per_s": 7.3, "lifetime_ps": 42, "percent_of_heat": 5.5}, {"branch": 1, "at": "q = (0, 0, 1/5)", "equivalent_wavevectors": 2, "frequency_cm-1": 30, "speed_km_per_s": 4.2, "lifetime_ps": 120, "percent_of_heat": 5.3}, {"branch": 1, "at": "q = (0, 1/5, 1/5)", "equivalent_wavevectors": 4, "frequency_cm-1": 37, "speed_km_per_s": 3.9, "lifetime_ps": 58, "percent_of_heat": 3.9}, {"branch": 1, "at": "q = (1/9, 0, 0)", "equivalent_wavevectors": 2, "frequency_cm-1": 32, "speed_km_per_s": 3.3, "lifetime_ps": 82, "percent_of_heat": 3.1}, {"branch": 1, "at": "q = (0, 1/5, 0)", "equivalent_wavevectors": 2, "frequency_cm-1": 21, "speed_km_per_s": 2.9, "lifetime_ps": 140, "percent_of_heat": 3.0}, {"branch": 3, "at": "q = (1/9, 1/5, 1/5)", "equivalent_wavevectors": 8, "frequency_cm-1": 97, "speed_km_per_s": 6.6, "lifetime_ps": 6.4, "percent_of_heat": 2.5}, {"branch": 3, "at": "q = (1/9, 1/5, 0)", "equivalent_wavevectors": 4, "frequency_cm-1": 80, "speed_km_per_s": 6.7, "lifetime_ps": 9.6, "percent_of_heat": 2.2}, {"branch": 3, "at": "q = (1/9, 0, 1/5)", "equivalent_wavevectors": 4, "frequency_cm-1": 85, "speed_km_per_s": 6.7, "lifetime_ps": 8.3, "percent_of_heat": 2.0}], "heat_capacity_weighted_anharmonic_linewidth_percent_of_frequency": 2.8, "cubic_forces_at_classical_thermal_displacements_percent_of_harmonic": 16, "four_phonon_percent_of_heat_carrying_phonons_scattering": 6, "tunnelling_percent_of_conductivity": 8}, "ground_state": {"method": "r²SCAN+U", "program": "dft", "energy_above_hull_meV_per_atom": 156, "magnetic_order": "antiferromagnetic"}, "notes_on_the_results": {"notes": ["The forces are those of the antiferromagnetic state that was calculated, at 0 K. Its spins or orbitals then have less symmetry than the crystal, so the fit averages the force constants over their domains, and misses the harmonic forces by 4.4%. Heat that the spins carry is left out, and so is their scattering of phonons. That scattering would lower the lattice's part, above all where the spins are disordered. In our test at 300 K, MnF₂, MnO and MnTe, and NiO and Fe₂O₃ with a U, came out at 0.7 to 1.4 times their measured conductivities, but Cr₂O₃ at 3.4 times.", "The conductivity would be 6% higher without four-phonon scattering, and unchanged in the relaxation-time approximation.", "Our own correction for the longest sound waves, which phono3py's mesh samples poorly, gives 14% of the conductivity.", "The grains' walls are taken to scatter every phonon. The conductivity in grains includes 0.57 W/(m K) of tunnelling, which was calculated again with the walls' scattering added to the modes' widths. The values by axis within one grain include tunnelling.", "Tunnelling isn't calculated again for the mean values without four-phonon scattering and with one isotope of each element, but is held at 0.57 W/(m K).", "By the fitted force constants, the lowest optical mode at Γ is 114 cm⁻¹, moving the atoms mostly along a, with 60% of its kinetic energy on Fe and 40% on O (29% on O2 and 10% on O3); and the lowest mode of the waves that double the cell, at q = (0, 0, 1/2), is 72 cm⁻¹, moving the atoms mostly along a, with 54% of its kinetic energy on Fe and 37% on O (19% on O2 and 13% on O3). A mode can be low because its atoms are heavy, so these shares needn't show which atom is held most loosely.", "A separate calculation of its harmonic spectrum, by frozen waves, found no imaginary mode at its own wavevectors.", "The remaining notes are on the crystal's structure and ground state.", "In its magnetic order, a distortion shifts atoms by up to 0.01 Å, which is averaged out in the structure that is given."]}, "run_times": {"this_property": ["Drawing of randomly displaced supercells: 4 s on 4 vCPUs (AMD EPYC).", "r²SCAN+U single point, 50 runs (spin-polarised): from 1.8 min (96 atoms, 20 k-points) to 10 min (160 atoms, 40 k-points) on 16 vCPUs (AMD EPYC), summing to 3.7 h.", "phono3py and FourPhonon, phonon Boltzmann transport with three-phonon scattering and randomly sampled four-phonon processes, after a fit of force constants to given forces (16 atoms, 450 three-phonon q-points): 3.1 min on 16 vCPUs (AMD EPYC).", "Together these used 60 vCPU-hours."]}}